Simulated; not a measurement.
{"formula": "Sr3Cu4Si2", "space_group": "C2/m", "property": "plasma frequency and Fermi velocity", "method": {"name": "r²SCAN", "program": "The DFT code and BoltzTraP2 26.3.1", "known_error": "In our tests on 28 metals, its plasma frequencies missed the measured ones by 13% in the median and were mostly too high, most of all in the magnets Fe and FeSn, at 1.7 and 2.6 times the measured."}, "notes": ["BoltzTraP2 interpolated the bands from 2393 irreducible k-points. The sums over the Fermi surface are at 300 K, without spin–orbit coupling. The plasma frequency is Drude's, unscreened. All electrons are taken to have one mean free path λ, which isn't calculated. Correlations that make electrons heavier are left out."], "values": {"plasma_frequency_eV": 2.95, "rms_fermi_velocity_1e5_m_per_s": 4.28, "resistivity_times_mean_free_path_1e-16_ohm_m2": 26.5, "lowest_plasma_frequency_eV": 1.92, "highest_plasma_frequency_eV": 4.1, "resistivity_times_mean_free_path_along_best_axis_1e-16_ohm_m2": 15.8, "resistivity_times_mean_free_path_along_worst_axis_1e-16_ohm_m2": 50.6}, "structure": {"cell": {"a": 10.892, "b": 4.2, "c": 8.518, "beta": 103.15}, "sites": [["Sr", "2a", 0, 0, 0], ["Sr", "4i", 0.377, 0, 0.619], ["Cu", "4i", 0.0911, 0, 0.6503], ["Cu", "4i", 0.2516, 0, 0.9216], ["Si", "4i", 0.3207, 0, 0.2153]], "relaxed_in": "r²SCAN", "starting_structure": "a calculated one from the Alexandria database"}, "ground_state": {"method": "r²SCAN", "program": "dft", "energy_above_hull_meV_per_atom": 45, "magnetic_order": "none"}, "notes_on_the_results": {"notes": ["The plasma frequency is 4.10 eV along b, 2.37 at 14° from the normal to the ab plane and 1.92 at 14° from a, with a root mean square of 2.95. On their own k-mesh, these sums have 0.38 states per eV and atom at the Fermi level.", "The resistivity times λ is 15.8 × 10⁻¹⁶ Ω m² along b, 33.3 at 9° from the normal to the ab plane and 50.6 at 9° from a, with a harmonic mean of 26.5."]}, "run_times": {"this_property": ["r²SCAN single point with band energies, 8 runs (9 atoms, 240 k-points): from 13 s (bands at 128 k-points) to 33 s (bands at 1,196 k-points) on 16 vCPUs (AMD EPYC), summing to 3.0 min.", "BoltzTraP2, band interpolation and Boltzmann transport, 4 runs (9 atoms, 4 bands): from 4 s (128 irreducible k-points) to 37 s (2,393 irreducible k-points) on 4 vCPUs (AMD EPYC), summing to 52 s.", "Together these used 52 vCPU-minutes."]}}